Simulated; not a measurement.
{"material": "amorphous Sb₄₇Ge₁₅Te₃₈", "nominal_atomic_percent": {"Ge": 15.0, "Sb": 47.0, "Te": 38.0}, "how_its_cells_were_made": "A learned potential (a NEP) cooled 6 melts of about 100 atoms (starting temperature 1200 K) at 0.7 to 6.3 K/ps, under 0.3 GPa, and another, PET-MAD, annealed them. VASP, in r²SCAN+rVV10 without spin, then relaxed each glass's atoms and volume at 0 K. The melts were cooled under a load, which was chosen to bring six trial glasses near their measured densities. So fast a quench leaves more disorder than a real glass has, and the composition may really crystallise or unmix.", "cells": 6, "density": {"method": "The volume that VASP's r²SCAN+rVV10 gave after the learned potential's quench.", "known_error": "It was about 4% under the measured density in 32 chalcogenide glasses and films.", "g_per_cm3": 5.92}, "thermal_conductivity": {"method": "Calculated by the harmonic theory of Allen and Feldman, in r²SCAN+rVV10 without spin, by our plane-wave PAW DFT code. That relaxed each cell's atoms again at its volume, to 0.003 eV/Å, and found its force constants by perturbation theory, at 300 eV and Γ. They were interpolated to 4×4×4 wavevectors, with the long-ranged forces of the Born charges. Those forces are left out in cells 1, 2, 3, 5 and 6, where the filled and empty levels at that k-point, which may be a defect's, lie within 0.5 eV, and the levels there are smeared by 0.05 eV. A mode's diffusivity sums its couplings to the others by the heat flux, and we gave that sum's delta function a Gaussian's standard deviation of 0.28 to 0.3 meV, which is four spacings of the lower half of the modes. The modes have Bose–Einstein statistics, and the structure is frozen at every temperature. Anharmonicity, the long free paths of sound waves, any electrons' heat and a film's interfaces are left out.", "known_error": "It usually reads low, and it failed its check on changes. For about 35 chalcogenide glasses and films at room temperature, it gave a median of about 0.75 of the measured value, and 0.6 to 1.15 for eight in ten. Most bulk selenides read about 0.7, as did Ge₂Sb₂Te₅, the best-measured film, while one laboratory's films and two Te-rich glasses mostly read high. It followed the changes among bulk Ge–Ga–Se glasses, but among like tellurides it did worse than assuming none. Other temperatures are unchecked, and many such glasses soften or crystallise below 600 K.", "numerical_tests": "In tests on about ten chalcogenide cells, another k-point moved the value at 300 K by up to 4%, and the recommended 500 eV by about 1% at most. Leaving out the Born charges' forces lowered it by 2 to 6%. VASP's force constants, with our own sum, gave 7% more in one cell. Twice the atoms moved GeSe₂'s by −1 ± 3%.", "cautions": ["Some of these results are doubtful; see the notes after them."], "at_300_k_w_per_m_k": 0.162, "its_standard_error_over_the_cells": 0.006, "by_cell_at_300_k_w_per_m_k": {"1": 0.164, "2": 0.158, "3": 0.177, "4": 0.139, "5": 0.155, "6": 0.177}, "thermal_diffusivity_at_300_k_mm2_per_s": 0.131, "by_temperature_w_per_m_k": {"100 K": 0.152, "150 K": 0.158, "200 K": 0.16, "250 K": 0.161, "300 K": 0.162, "400 K": 0.162, "500 K": 0.163, "600 K": 0.163}, "notes_on_the_results": {"cautions": ["In cell 2, some interpolated modes away from Γ are imaginary, and are left out."]}}, "minimum_thermal_conductivity": {"method": "Cahill and Pohl's formula, for comparison, with the speeds of sound from Voigt's averages of VASP's r²SCAN+rVV10 elastic constants. For those a learned potential proposed how the ions follow a strain.", "known_error": "It reads high. For about 35 chalcogenides, the value at 300 K was a median 1.3 times the measured one, and 1.1 to 2.1 for eight in ten. Such cells' Young's moduli average about 14% under the measured ones, so the speeds are probably a little low.", "longitudinal_and_transverse_speeds_km_per_s": [2.47, 1.37], "at_300_k_w_per_m_k": 0.28, "at_high_temperature_w_per_m_k": 0.28}, "thermodynamics": {"method": "Our harmonic sums over the same r²SCAN+rVV10 modes of our DFT code, at constant volume.", "known_error": "They weren't checked against measurements. They leave out anharmonicity, expansion, the glass transition and the configurational entropy.", "heat_capacity_j_per_g_k": {"100 K": 0.175, "150 K": 0.194, "200 K": 0.202, "250 K": 0.206, "300 K": 0.209, "400 K": 0.211, "500 K": 0.212, "600 K": 0.213}, "vibrational_entropy_at_300_k_j_per_k_and_mole_of_atoms": 48.0, "zero_point_energy_mev_per_atom": 18.7}, "vibrations": {"method": "Our sums over the same harmonic r²SCAN+rVV10 modes and Allen–Feldman diffusivities of our DFT code, with the cells pooled. A participation ratio is 1 where all atoms share a mode's energy equally.", "known_error": "They weren't checked against measurements. In four cells of various glasses, VASP's wavenumbers agreed within about 5 cm⁻¹ (root mean square). So small a cell describes the lowest band poorly, and overstates a localised mode's participation ratio.", "columns": ["per cent of the modes", "their mean diffusivity in mm²/s", "per cent of the conductivity at 300 K", "their mean participation ratio at Γ", "per cent of the infrared intensity at Γ, by the Born charges of cell 4"], "by_wavenumber_per_cm": {"0 to 20": [2.4, 0.601, 11.1, 0.36, 1.2], "20 to 40": [11.4, 0.3, 26.8, 0.49, 4.6], "40 to 60": [16.4, 0.206, 26.4, 0.51, 7.0], "60 to 80": [15.1, 0.148, 17.4, 0.47, 12.6], "80 to 100": [9.3, 0.094, 6.8, 0.31, 10.9], "100 to 120": [7.0, 0.059, 3.2, 0.21, 18.7], "120 to 140": [9.2, 0.046, 3.2, 0.22, 13.6], "140 to 160": [12.5, 0.038, 3.6, 0.23, 13.7], "160 to 180": [8.1, 0.021, 1.3, 0.13, 10.1], "180 to 200": [3.6, 0.006, 0.2, 0.05, 2.7], "200 to 220": [3.1, 0.003, 0.1, 0.04, 3.1], "220 to 240": [1.6, 0.001, 0.0, 0.02, 1.7], "240 to 260": [0.3, 0.0, 0.0, 0.03, 0.1], "260 to 280": [0.1, 0.0, 0.0, 0.02, 0.0]}}, "notes_on_the_results": {"remarks": ["3 of the 6 melts showed Bragg peaks at first, and ended amorphous only when cooled again, faster."]}, "run_times": ["r²SCAN+rVV10 relaxation, perturbation theory and Allen–Feldman sums in our DFT code, 5 runs (98 to 102 atoms): 929 to 3,030 s each on 16 vCPUs (AMD EPYC).", "r²SCAN+rVV10 relaxation, perturbation theory with a field and Allen–Feldman sums in our DFT code (102 atoms): 3,201 s on 16 vCPUs (AMD EPYC)."]}